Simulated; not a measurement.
{"formula": "NHS7", "space_group": "Pnma", "property": "spin–orbit splittings at the band edges", "method": {"name": "r²SCAN with spin–orbit coupling", "program": "dft", "known_error": "In our tests on 11 semiconductors with no atom heavier than tellurium, r²SCAN's split-off energies were typically 5% under the measured ones (in Carrier and Wei, arXiv:cond-mat/0403409), while its gaps are usually too narrow, and its spin splittings have had only one test against measurement (Sakano et al., arXiv:1205.3005)."}, "notes": ["The bands, and so the gap, were made self-consistent with spin–orbit coupling, with no atom moved.", "The crystal has an inversion, which with time reversal keeps every level twofold, so no band's spins are split.", "The remaining notes are on the crystal's structure and ground state.", "In a crystal of molecules, the gap in r²SCAN+rVV10 was typically 35 to 45% narrower than by G₀W₀ in our tests."], "caution": "The crystal's structure or ground state is in some doubt; see the notes after the results.", "values": {"r²SCAN_gap_without_the_coupling_eV": 2.83, "r²SCAN_gap_with_the_coupling_eV": 2.83, "valence_top_at": "Γ", "conduction_bottom_at": "Γ", "valence_spin_splitting_meV": 0, "valence_spin_splitting_coefficient_α_eV_Å": 0, "conduction_spin_splitting_meV": 0, "conduction_spin_splitting_coefficient_α_eV_Å": 0}, "structure": {"cell": {"a": 7.746, "b": 13.183, "c": 7.579}, "sites": [["N", "4c", 0.2352, 0.25, 0.2121], ["H", "4c", 0.1041, 0.25, 0.1994], ["S", "4c", 0.3888, 0.25, 0.7975], ["S", "8d", 0.0271, 0.624, 0.1632], ["S", "8d", 0.1692, 0.6375, 0.7429], ["S", "8d", 0.2216, 0.5818, 0.9902]], "relaxed_in": "r²SCAN+rVV10", "starting_structure": "a measured one from the Crystallography Open Database"}, "ground_state": {"method": "r²SCAN+rVV10", "program": "dft", "energy_above_hull_meV_per_atom": 103, "magnetic_order": "none"}, "notes_on_the_results": {"notes": ["Without the coupling, neither edge is a threefold level that lies clear of the other bands, so no split-off energy is given.", "The remaining notes are on the crystal's structure and ground state.", "Learned potentials relaxed some other structures of this formula and put them higher, and DFT didn't calculate them, so one may still be lower."]}, "run_times": {"this_property": ["r²SCAN single point (36 atoms, 18 k-points): 39 s on 4 vCPUs (Intel Xeon).", "r²SCAN single point (36 atoms, 75 k-points): 7 s on 16 vCPUs (AMD EPYC).", "r²SCAN single point with band energies, 2 runs (36 atoms, 18 k-points): 5 s (bands at 4 k-points) and 20 s (bands at 22 k-points) on 16 vCPUs.", "r²SCAN+SOC single point with band energies (36 atoms, 18 k-points, with a search for the band edges over many further k-points): 13 s on 16 vCPUs (AMD EPYC).", "Together these used 15 vCPU-minutes."]}}